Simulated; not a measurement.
{"formula": "MgNbB4", "space_group": "Immm", "property": "plasma frequency and Fermi velocity", "method": {"name": "r²SCAN", "program": "The DFT code and BoltzTraP2 26.3.1", "known_error": "In our tests on 28 metals, its plasma frequencies missed the measured ones by 13% in the median and were mostly too high, most of all in the magnets Fe and FeSn, at 1.7 and 2.6 times the measured."}, "notes": ["BoltzTraP2 interpolated the bands from 645 irreducible k-points. The sums over the Fermi surface are at 300 K, without spin–orbit coupling. The plasma frequency is Drude's, unscreened. All electrons are taken to have one mean free path λ, which isn't calculated. Correlations that make electrons heavier are left out."], "structure": {"cell": {"a": 3.059, "b": 5.316, "c": 6.833}, "sites": [["Mg", "2a", 0, 0, 0], ["Nb", "2c", 0.5, 0.5, 0], ["B", "8l", 0, 0.3349, 0.2506]], "relaxed_in": "r²SCAN", "starting_structure": "a calculated one from the Open Quantum Materials Database"}, "values": {"plasma_frequency_eV": 5.3, "rms_fermi_velocity_1e5_m_per_s": 7.34, "resistivity_times_mean_free_path_1e-16_ohm_m2": 13.3, "lowest_plasma_frequency_eV": 3.98, "highest_plasma_frequency_eV": 6.13, "resistivity_times_mean_free_path_along_best_axis_1e-16_ohm_m2": 10.1, "resistivity_times_mean_free_path_along_worst_axis_1e-16_ohm_m2": 22.8}, "ground_state": {"method": "r²SCAN", "program": "dft", "energy_above_hull_meV_per_atom": 11, "magnetic_order": "none"}, "notes_on_the_results": {"notes": ["The plasma frequency is 6.13 eV along b, 5.55 along c and 3.98 along a, with a root mean square of 5.30. On their own k-mesh, these sums have 0.18 states per eV and atom at the Fermi level.", "The resistivity times λ is 10.1 × 10⁻¹⁶ Ω m² along b, 12.1 along c and 22.8 along a, with a harmonic mean of 13.3."]}, "run_times": {"this_property": ["r²SCAN single point with band energies, 2 runs (6 atoms, 864 k-points): 9 s (bands at 320 k-points) and 10 s (bands at 200 k-points) on 4 vCPUs (AMD EPYC).", "r²SCAN single point with band energies (6 atoms, 864 k-points, bands at 645 k-points): 7 s on 16 vCPUs (AMD EPYC).", "BoltzTraP2, band interpolation and Boltzmann transport, 2 runs (6 atoms): 7 s (3 bands, 200 irreducible k-points) and 8 s (4 bands, 645 irreducible k-points) on 4 vCPUs (AMD EPYC).", "Together these used 4.1 vCPU-minutes."]}}